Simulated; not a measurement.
{"formula": "CaMgGe", "space_group": "Pnma", "property": "point defect", "of": {"defect": "As on Ge's site"}, "method": {"name": "HSE06 supercell at one k-point, with the atoms held where r²SCAN left them after a search in PBEsol, and corrected for its size", "program": "VASP 6.6.1, with our DFT code for the band gap and the permittivities, and pydefect 0.10.1 for the correction", "known_error": "Twenty donors' levels were 0.13 eV from measured ones on average, but the eight deeper than 0.1 eV were 0.3 off and the worst 1.2."}, "notes": ["Charges from +1 to −1 were calculated, in a supercell of 48 atoms whose images lie 11.2 Å apart. There, at one mean-value k-point, away from Γ, VASP relaxed eight defect structures with PBEsol, and then, with r²SCAN, the best at each charge that the defect held. A relaxation stops, often at its first step in the second functional, once it is predicted to gain under 4 meV more in the first or 8 meV in the second, and that gain is counted. One that runs out of steps may have up to 50 meV left. The size correction (after Kumagai and Oba) uses a static permittivity of 24 to 28 by axis, from our DFT code's perturbation theory with r²SCAN. That functional gives this crystal a direct gap of only 0.28 eV, so the permittivity is a rough one, from a coarse k-mesh that avoids the points of high symmetry.", "Only the nearest neighbours are listed, so longer bonds may be left out.", "A shallow level's depth isn't the hybrid's own, since the model takes its mass and permittivity from the study in r²SCAN."], "caution": "Some of these results are doubtful; see the notes after them.", "values": {"host_band_gap_eV": 0.29, "stable_charges": [1, 0], "further_charges_may_be_stable": true, "transition_levels": [{"charges": "+1/0", "above_valence_band_eV": 0.28, "below_conduction_band_eV": 0.01, "kind": "shallow donor"}]}, "structure": {"cell": {"a": 7.5, "b": 4.439, "c": 8.33}, "sites": [["Ca", "4c", 0.0197, 0.25, 0.1805], ["Mg", "4c", 0.1428, 0.25, 0.5634], ["Ge", "4c", 0.2691, 0.25, 0.8856]], "relaxed_in": "r²SCAN", "starting_structure": "a calculated one from the Materials Project"}, "ground_state": {"method": "r²SCAN", "program": "our DFT code", "energy_above_hull_meV_per_atom": 0, "magnetic_order": "none"}, "notes_on_the_results": {"notes": ["VASP then ran HSE06 on two of the defect's structures and on the perfect cell, with the atoms held. Those are the states that were stable in r²SCAN or might become so, and the hybrid hasn't tested any other charge. The valence-band top is the perfect cell's highest level, moved by r²SCAN's step from its k-point to the true top, and the gap of 0.3 eV is HSE06's by our DFT code.", "As the Fermi level rises through the gap, the defect's charge goes from +1 to 0. (+1/0) is shallow: no deeper state of its electron was found, and a hydrogen-like model with a calculated band mass of 0.6 free-electron masses binds it by roughly 0.012 eV. No negative state was found to be stable in the gap.", "Counting from the valence-band top, the study from r²SCAN's energies, in the same gap, has (+1/0) shallow, about 0.012 eV from the conduction-band bottom by a hydrogen-like model.", "At a charge of +1, it has 4 Mg at 2.78 to 2.88 Å and 5 Ca at 3.10 to 3.25 Å, where Ge had 4 Mg at 2.75 to 2.85 Å and 5 Ca at 3.09 to 3.22 Å.", "In HSE06 some of the charge is in a band at a charge of 0, so that state is left out.", "At a charge of −1 the extra electrons spread widely from each of the search's usual starting structures that settled in PBEsol, whose conduction band lies too low. So four distorted starting structures were relaxed again at a k-point where that band lies 0.24 eV higher. None gave a settled structure with those electrons localised in the gap. A DX centre isn't ruled out.", "These further numbers aren't settled. A state at a charge of 0 isn't counted, since some of the charge is in a band. If it is counted, then by HSE06's own states, at +1 and 0, (+1/0) lies 0.07 eV inside the conduction band. The energy of so spread an electron depends on the cell. At its one k-point, the perfect crystal's lowest empty level lies 0.30 eV above the conduction-band bottom, and the electron gains up to 0.12 eV by exchange with itself.", "The remaining notes are on the crystal's structure and ground state.", "Learned potentials relaxed some other structures of this formula and put them higher, and DFT didn't calculate them, so one may still be lower.", "In r²SCAN, a gap as narrow as this crystal's is often half the real one, or less."]}, "run_times": {"this_property": ["Our DFT code, r²SCAN single point (12 atoms, 45 k-points): 7 s on 4 vCPUs (AMD EPYC).", "Our DFT code, HSE06 single point with band energies, 2 runs (12 atoms, 54 k-points, bands at 4 k-points): 96 s to 2.0 min each on 16 vCPUs (AMD EPYC).", "Our DFT code, r²SCAN single point with band energies (12 atoms, 72 k-points, bands at 4 k-points): 12 s on 4 vCPUs (AMD EPYC).", "Our DFT code, r²SCAN DFPT permittivity and Born charges with their ground state (12 atoms, 45 k-points): 3.3 min on 16 vCPUs (AMD EPYC).", "Our DFT code, r²SCAN DFPT Γ-point phonons with their ground state (12 atoms, 45 k-points): 9.2 min on 16 vCPUs (AMD EPYC).", "pydefect, finite-size charge corrections, 8 runs: 2 to 3 s each on 4 vCPUs, summing to 17 s.", "Its runs, timed or not, include those on the perfect crystal, and the semilocal search for the defect's structures."]}}